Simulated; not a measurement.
{"formula": "LiAlO2", "space_group": "I4_1/amd", "property": "dielectric response", "method": {"name": "r²SCAN perturbation theory, at 0 K", "program": "dft", "known_error": "In our tests against measurements, in r²SCAN, electronic permittivities of main-group and closed-shell compounds were typically 4% too high (65 crystals), and static ones under 20 were 4% off (85, mostly measured at room temperature)."}, "notes": ["The indices and the reflectance, at normal incidence, hold well below the gap and above the vibrations, and the polarisability is by Clausius and Mossotti's relation. A single permittivity is a mean over directions, and the single index and the reflectance follow from the mean electronic permittivity. The principal indices are listed lowest first, and the birefringence is their spread.", "Tensors have x along a and y in the plane of a and b, and a Born tensor is that of the atom at its site's listed position, with a row for each direction of the field.", "The listed frequencies are harmonic, at Γ and transverse, with each degenerate set given once. Stability away from Γ wasn't calculated.", "The remaining notes are on the crystal's structure and ground state.", "The gap in r²SCAN is typically 20 to 30% too narrow, by our tests."], "values": {"static_permittivity": 14.3, "electronic_permittivity": 3.0, "ionic_permittivity": 11.3, "refractive_index": 1.73, "principal_refractive_indices": [1.728, 1.728, 1.739], "birefringence": 0.011, "reflectance_below_the_gap": 0.072, "electronic_polarisability_Å3_per_formula_unit": 2.96, "static_permittivity_tensor": [[11.3, 0, 0], [0, 11.3, 0], [0, 0, 20.5]], "electronic_permittivity_tensor": [[2.99, 0, 0], [0, 2.99, 0], [0, 0, 3.02]], "born_charges_e": [{"site": "Li", "mean": 1.03, "tensor": [[1.0, 0, 0], [0, 1.0, 0], [0, 0, 1.07]]}, {"site": "Al", "mean": 2.95, "tensor": [[3.0, 0, 0], [0, 3.0, 0], [0, 0, 2.85]]}, {"site": "O", "mean": -1.99, "tensor": [[-2.39, 0, 0], [0, -1.61, 0], [0, 0, -1.96]]}], "infrared_active_frequencies_cm-1": [187, 416, 529, 552, 587], "permittivity_that_each_adds": [4.71, 4.73, 0.58, 1.1, 0.21], "other_optical_frequencies_cm-1": [272, 320, 420, 505, 531, 547, 580, 643, 654], "highest_polar_longitudinal_frequency_cm-1": 860}, "measured": ["Measured on LiAlO2 (phase not stated): refractive index 1.606 (at 589 nm, along c).", "Measured on LiAlO2 (orthorhombic, Pna21): refractive index 1.604 (at 589 nm, least principal value).", "Measured on LiAlO2 (phase not stated): refractive index 1.6223 (at 589 nm, middle principal value)."], "structure": {"origin_choice": 2, "cell": {"a": 3.866, "c": 8.303}, "sites": [["Li", "4a", 0, 0.75, 0.125], ["Al", "4b", 0, 0.25, 0.375], ["O", "8e", 0, 0.25, 0.1488]], "relaxed_in": "r²SCAN", "starting_structure": "a calculated one from the Open Quantum Materials Database"}, "ground_state": {"method": "r²SCAN", "program": "dft", "energy_above_hull_meV_per_atom": 32, "magnetic_order": "none"}, "notes_on_the_results": {"notes": ["Of the 11.3 that the ions add to the mean permittivity, 4.73 comes from the vibration at 416 cm⁻¹ (kinetic energy 56% Al and 44% O), 4.71 from that at 187 cm⁻¹ (87% Li and 12% O) and 1.10 from that at 552 cm⁻¹ (58% Al and 40% O). The polar vibrations' mean frequency, weighted by what each adds and taken over inverse squares, is 259 cm⁻¹.", "The lowest optical vibration's kinetic energy is 87% Li and 12% O, and the highest one's 94% O.", "The structure's symmetry forbids piezoelectricity.", "The remaining notes are on the crystal's structure and ground state.", "The crystal lies 32 meV per atom above another structure of this formula, a measured one (COD 9009880) in space group R-3m."]}, "run_times": {"this_property": ["r²SCAN DFPT Γ-point phonons, permittivity and Born charges with their ground state (8 atoms, 147 k-points, further k-points of its own for the field's response): 26 s on 4 vCPUs (Intel Xeon)."]}}